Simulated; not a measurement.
{"formula": "Dy2Pt7In16", "space_group": "Cmmm", "property": "orbital make-up of the electronic states", "method": {"name": "r²SCAN, with Löwdin's projections of the states", "program": "our DFT code", "known_error": "In our tests on 61 crystals, our DFT code and VASP agreed within 0.05 eV on a centre and 1 point on a share nine times in ten, but another choice of orbitals often changes a share by 10 to 60% of itself, and typically moves a centre by 0.1 eV, or by 0.3 for an early metal's d and 0.7 for a metal's p."}, "notes": ["Our DFT code projects the states on free atoms' orbitals, made orthogonal by Löwdin's method, and our own script averages over energy, so counts and shares are approximate.", "A shell's centre is the mean energy of the middle 80% of its filled states, over all its element's atoms, and its marks are the means around their 10% and 90% points. Its count includes its share of the bonds, so a formally empty shell has one too.", "Energies are from the Fermi level, and states are counted down to −12 eV, or −17 for Dy 5d, In 5s and In 5p. A shell may have gaps between its marks, so its centre is a mean and needn't be a level. Weight in a distant band can pull a mark far out, and the centre too.", "Densities of states are of both spins, and are converged to about 5%, except beside narrow peaks and in dips. Those at the Fermi level are averaged over about 0.1 eV, so beside a steep edge they take in its tail.", "The rest of the states lies in shells that aren't named, such as most elements' outer s, or in no orbital, as between the atoms. Most metals' empty p shells aren't projected on, so their neighbours' counts and shares take in part of that weight.", "The d shell of Dy is wide enough to take in part of the neighbours' states, so its weight in the filled states and at the Fermi level can be too high.", "These states are calculated without spin–orbit coupling, which would split In 5p and Pt 5d.", "The remaining notes are on the crystal's structure and ground state.", "Dy is calculated as trivalent, with its 4f electrons held in the core, so their moment and levels are left out. Its PAW file is pslibrary's, regenerated with an added f projector that was set by agreement with VASP.", "The ground state's values with spin–orbit coupling are our DFT code's without it, plus the changes that VASP finds in r²SCAN, since our DFT code can't add it with our PAW files that hold 4f electrons in the core."], "structure": {"cell": {"a": 12.195, "b": 20.173, "c": 4.41}, "sites": [["Dy", "4g", 0.33, 0, 0], ["Pt", "2a", 0, 0, 0], ["Pt", "4i", 0, 0.2245, 0], ["Pt", "8q", 0.2242, 0.3916, 0.5], ["In", "4h", 0.1322, 0, 0.5], ["In", "4j", 0, 0.4273, 0.5], ["In", "8p", 0.1237, 0.3376, 0], ["In", "8p", 0.13, 0.1129, 0], ["In", "8q", 0.1357, 0.2226, 0.5]], "relaxed_in": "r²SCAN", "starting_structure": "a measured one from the Crystallography Open Database"}, "values": {"filled_shells": {"Dy 5d": {"electrons_per_atom": 2.1, "centre_eV": -2.58, "lower_mark_eV": -6.4, "upper_mark_eV": -0.3}, "Pt 5d": {"electrons_per_atom": 9.0, "centre_eV": -3.56, "lower_mark_eV": -5.0, "upper_mark_eV": -2.1}, "In 5s": {"electrons_per_atom": 1.1, "centre_eV": -5.98, "lower_mark_eV": -8.9, "upper_mark_eV": -1.7}, "In 5p": {"electrons_per_atom": 2.0, "centre_eV": -3.52, "lower_mark_eV": -7.7, "upper_mark_eV": -0.6}}, "states_at_the_fermi_level_per_eV_per_atom": 0.4, "mean_states_per_eV_per_atom_in_ranges_from_the_fermi_level": {"−1.5 to 0 eV": 0.44, "−0.3 to 0 eV": 0.4, "0 to 0.3 eV": 0.33, "0 to 1.5 eV": 0.27}, "shares_at_the_fermi_level_percent": {"In 5p": 55, "Pt 5d": 14, "Dy 5d": 14, "In 5s": 10, "the rest": 7}, "states_at_the_fermi_level_per_eV_per_atom_of_its_element": {"Dy 5d": 0.72, "Pt 5d": 0.21, "In 5s": 0.06, "In 5p": 0.34}}, "ground_state": {"method": "r²SCAN", "program": "our DFT code", "energy_above_hull_meV_per_atom": 8, "magnetic_order_without_4f_moments": "none"}, "notes_on_the_results": {"notes": ["Within 1.5 eV of the Fermi level the density of states, per eV and atom and averaged over about 0.1 eV, is highest (0.48) at −0.90 eV. Within 1.5 eV of the Fermi level it is lowest (0.20) at +0.85 eV."]}, "run_times": {"this_property": ["Our DFT code, r²SCAN single point with density of states (25 atoms, 128 k-points, 735-point k-mesh for the density of states): 1.7 min on 16 vCPUs (AMD EPYC)."]}}